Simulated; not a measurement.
{"formula": "RbNaTl2Cl8", "space_group": "I-4", "property": "refractive index and optical absorption", "method": {"name": "r²SCAN+rVV10 by independent particles, moved to HSE06's gap, without excitons, local fields, phonons or spin–orbit coupling", "program": "dft", "known_error": "In our tests on 54 crystals with direct gaps over 1.2 eV, it missed the refractive index measured below the gap by 3% on average, while Abbe numbers were about a quarter too high, and absorption near the edge was often only half the measured."}, "notes": ["The onsets share the error of HSE06's gap. In our tests on 150 semiconductors to which it gave 1 to 4 eV, HSE06 missed the measured gap by 0.3 eV on average, and was up to about 1 eV too narrow in ionic ones.", "The remaining notes are on the crystal's structure and ground state.", "The gap of a halide in r²SCAN+rVV10 is typically 25 to 35% too narrow, by our tests."], "structure": {"cell": {"a": 6.801, "c": 14.957}, "sites": [["Rb", "2a", 0, 0, 0], ["Na", "2c", 0, 0.5, 0.25], ["Tl", "2b", 0, 0, 0.5], ["Tl", "2d", 0, 0.5, 0.75], ["Cl", "8g", 0.1655, 0.2473, 0.4065], ["Cl", "8g", 0.1857, 0.7543, 0.8316]], "relaxed_in": "r²SCAN+rVV10", "starting_structure": "a calculated one from the Alexandria database"}, "values": {"refractive_index_at_long_wavelengths": 1.81, "electronic_permittivity": 3.29, "refractive_index_at_589_nm": 1.87, "refractive_index_at_589_nm_by_polarisation": {"across c": 1.89, "along c": 1.84}, "birefringence_at_long_wavelengths": 0.038, "birefringence_at_589_nm": 0.043, "abbe_number": 17, "onset_of_direct_absorption_at_1_per_μm_eV": 3.53, "onset_above_band_gap_eV": 0.02, "onset_of_direct_absorption_at_10_per_μm_eV": 3.95, "direct_absorption_at_589_nm_per_μm": 0, "efficiency_of_an_ideal_solar_cell_0.5_μm_thick_by_direct_absorption_percent": 1.1}, "ground_state": {"method": "r²SCAN+rVV10", "program": "dft", "energy_above_hull_meV_per_atom": 26, "magnetic_order": "none"}, "notes_on_the_results": {"notes": ["Every transition is moved up by 0.91 eV, which makes the least direct gap 3.51 eV, as in HSE06. That is also its band gap.", "The transition across r²SCAN+rVV10's least direct gap, at Γ, is allowed: its Kane energy 2|p|²/m is 1.19 eV, as a mean over polarisations (1.8 across c and 0.00 along c). That is summed over the 2 transitions within about 0.03 eV of the lowest.", "The polarisations' onsets lie close together: their spread, from where one reaches 1 per μm to where all do, is 0.08 eV.", "Up to 11 eV, the mean ε₂, smoothed by 0.1 eV, has peaks of 2.9 at 4.6 eV, 2.6 at 5.9 eV and 4.2 at 9.8 eV."]}, "run_times": {"this_property": ["HSE06 single point with band energies (12 atoms, 32 k-points, bands at 2 k-points): 12 s on 16 vCPUs (AMD EPYC).", "r²SCAN+rVV10 single point with independent-particle optics (12 atoms, 4×4×4 k-mesh, 112 bands, k·p interpolation between the k-points): 67 s on 4 vCPUs (Intel Xeon).", "r²SCAN+rVV10 single point with independent-particle optics (12 atoms, 4×4×4 k-mesh, 1 k-point for the optics, 27 empty bands): 60 s on 4 vCPUs (Intel Xeon).", "Together these used 12 vCPU-minutes."]}}